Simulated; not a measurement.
{"formula": "CdZn2S3", "space_group": "Cc", "property": "self-trapping of a carrier as a small polaron", "of": {"carrier": "electron"}, "method": {"name": "r²SCAN supercell at one k-point, searched from several distortions in PBEsol, with the carrier's self-interaction avoided by taking its energy from an orbital of the distorted, neutral cell and its forces from a run with a twentieth of it", "program": "VASP 6.6.1, with our DFT code for the permittivities", "known_error": "In 34 cases in oxides and halides, of which only three were free holes, it agreed with measurement on whether a carrier traps itself."}, "notes": ["A starting distortion around a single atom was calculated for Cd and Zn, and for no other element.", "Only a few of the crystal's bonds and sites were distorted, so a trap elsewhere isn't ruled out.", "The remaining notes are on the crystal's structure and ground state.", "The gap in r²SCAN is typically 20 to 30% too narrow, by our tests."], "structure": {"cell": {"a": 6.787, "b": 11.804, "c": 6.76, "beta": 109.08}, "sites": [["Cd", "4a", 0, 0.0869, 0], ["Zn", "4a", 0.0004, 0.417, 0.0028], ["Zn", "4a", 0.0017, 0.2547, 0.5038], ["S", "4a", 0.1053, 0.4185, 0.3696], ["S", "4a", 0.1357, 0.2625, 0.8717], ["S", "4a", 0.1386, 0.0947, 0.3946]], "relaxed_in": "r²SCAN", "starting_structure": "a calculated one from the Alexandria database"}, "values": {"trapping_energy_eV": 0.0}, "ground_state": {"method": "r²SCAN", "program": "our DFT code", "energy_above_hull_meV_per_atom": 10, "magnetic_order": "none"}, "notes_on_the_results": {"notes": ["The supercell has 48 atoms, and its images lie 10.3 Å apart. In that cell, at one mean-value k-point, away from Γ, VASP relaxed four starting distortions with PBEsol, in which none bound the electron, and then the likeliest of them with r²SCAN. In r²SCAN, at that k-point, the undistorted cell's lowest empty orbital is 56% on S, 26% on Zn and 19% on Cd, counting only what lies within spheres about the atoms, which would miss much of it if it is s-like.", "No self-trapped electron was found. From the likeliest starting structure it spread too far to count as localised in both functionals, even when the forces that it exerts on the atoms were artificially increased. So the trapping energy is given as 0. A large polaron, wider than the cell, isn't ruled out."]}, "run_times": {"this_property": ["Our DFT code, r²SCAN single point (12 atoms, 36 k-points): 7 s on 4 vCPUs (AMD EPYC 9R45).", "Our DFT code, r²SCAN DFPT Γ-point phonons, permittivity and Born charges with their ground state (12 atoms, 4×4×4 k-mesh, further k-points of its own for the field's response): 87 s on 16 vCPUs (AMD EPYC).", "pydefect, finite-size charge corrections: 3 s on 4 vCPUs (AMD EPYC)."]}}